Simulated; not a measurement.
{"material": "amorphous SiO₂/largely crystalline HfO₂ with an oxide layer of 75% Sm and 25% P", "family": "dipole layers between amorphous silica and largely crystalline hafnia", "design": {"dopant": "Sm", "codopant": "P", "share": 25}, "added_cations_1e14_per_cm2": {"P": 1.81, "Sm": 5.44}, "method": "Learned potentials made this structure. NEP89 quenched the two films, and PET-MAD relaxed them, and then, with every mass set to 25 u, melted the middle of the stack at 5000 K, held it at 3200 K for 4.5 ps, cooled it to 1400 K in 9 ps and then to 100 K, and relaxed it. r²SCAN in our DFT code at 500 eV (PAW, Γ point, dipole correction) then relaxed it for up to 12 steps, towards 0.12 eV/Å. Atoms tagged 0 stayed where the potentials put them, and those tagged 2 moved as one body. The undoped stacks' and crystalline oxides' values were calculated beforehand in our DFT code, with the same PAW files. A threshold shift is the vacuum step of a blank, which is the same stack with a layer of HfO₂, less this stack's. The learned potential is poor for open 4f shells, so it melted Y in place of Sm, and only the DFT relaxation tells the two apart. There Sm is trivalent, with its 4f electrons held in the core, so their levels are left out of the gap. In trials with P alone, no chain of bonds joined the silica to the hafnia in 3 of 16 cells. The shift of such a cell is that of two separate faces with the oxide between them, and not of a bonded gate stack.", "check_against_measurements": "This method missed its check: for six elements, differences between mean shifts were 0.32 V off, where 0.25 was allowed and predicting no change gives 0.44. That supports a large change's direction, and not its size. The other quantities are unchecked. No measured shift was compared for P. No measured shift was compared for Sm.", "limits": "There is no silicon channel, gate metal or fixed charge, and the layer was put at the interface by hand. The potentials have no explicit long-range electrostatics. PET-MAD's energies favour large dipoles more than r²SCAN's do, so it probably exaggerates differences between layers. The slab's free faces can set its gap. The melt's height is fixed by an assumed volume for each oxide, which the added thickness mostly repeats.", "note": "This is one small glass. Its step scatters from glass to glass by 0.6 to 1.2 V, depending on the layer, so only the mean of many is a prediction. A state's shares are as our DFT code divides it among the atoms, and another division would give other shares.", "caution": "Some of these results are doubtful; see the notes after them.", "zero_of_the_shifts": "The blank only adds HfO₂ to HfO₂, which should shift nothing, yet its vacuum step lies 0.26 ± 0.05 V from that of the stack with no layer, for an unknown cause. So the zero of these shifts is unsure by about that much, and those from the blank were mostly more negative than the measured ones.", "threshold_shift_of_all_cells_V": {"mean": -0.531, "standard_error": 0.08, "cells": 126, "mean_from_the_stack_with_no_layer": -0.278}, "r2SCAN": {"vacuum_step_hafnia_less_silica_eV": -0.105, "slab_gap_eV": 4.11, "highest_filled_state_shares": {"O": 0.95, "Si": 0.0, "Hf": 0.05, "P": 0.0, "Sm": 0.0}, "lowest_empty_state_shares": {"O": 0.64, "Si": 0.08, "Hf": 0.09, "P": 0.01, "Sm": 0.19}, "threshold_shift_V": -1.717, "largest_force_left_eV_per_angstrom": 0.113, "dopants": {"P": {"effective_coordination_number": 3.96, "oxygen_bond_angstrom": 1.544, "share_of_its_oxygens_on_Si": 0.0, "share_of_its_oxygens_on_Hf": 0.38}, "Sm": {"effective_coordination_number": 4.83, "oxygen_bond_angstrom": 2.297, "share_of_its_oxygens_on_Si": 0.26, "share_of_its_oxygens_on_Hf": 0.43}}, "Si_O_Si_bridges": 46, "oxygens_on_one_Si": 4, "O_O_bonds": 0}, "structure_from_the_learned_potentials": {"cell_angstrom": [10.5, 10.5, 30.0], "elements": "O O Si O O O O O O Si Si Si Si O O Si O Si O O O Si Si O O Si O O Si O O O O Si O Si Si O O Si O O O O O O O O Si O O O Si O O O O Si Si Si Si O Si Si O O O O O Si O O Hf O O Hf O Hf Hf O O O Hf Hf O O Hf O Hf O Hf O O O Hf O Hf O O O O O Hf O O O O O O O O O O O O O O O O Hf O O Hf Hf O O O Hf O O Hf Hf O O O Hf O O Hf Hf O Hf Hf Hf P O O Sm O O O O O Sm O P Sm Sm O O Sm O Sm O O O", "tags": "1100100101001000111011101110101010011110011010010110010101100001001110102121212121212111222222121111122122221112111121111112112222112222122121221111111111111111111111", "positions_angstrom": [[0.808, 4.416, 10.95], [4.324, 8.646, 10.01], [0.344, 5.976, 6.366], [9.718, 9.804, 5.555], [3.375, 4.342, 10.041], [4.152, 6.838, 8.053], [7.251, 0.693, 5.439], [8.739, 4.39, 11.603], [0.529, 8.757, 7.673], [7.004, 9.89, 11.48], [0.458, 9.596, 9.045], [3.5, 6.407, 6.626], [5.587, 5.755, 12.204], [6.832, 5.11, 6.916], [0.654, 3.058, 8.098], [5.507, 4.121, 6.785], [6.977, 10.202, 9.914], [9.589, 8.452, 11.35], [7.925, 5.588, 9.35], [6.113, 8.684, 8.059], [1.964, 2.197, 10.16], [4.898, 3.761, 9.87], [8.231, 5.798, 10.951], [4.323, 5.068, 6.169], [0.385, 8.778, 12.259], [1.682, 9.645, 11.785], [5.147, 5.295, 13.699], [5.189, 3.599, 8.293], [0.592, 2.06, 9.335], [5.562, 2.706, 5.913], [4.551, 1.301, 12.992], [8.28, 10.356, 7.642], [7.002, 0.896, 12.104], [6.818, 10.139, 8.326], [4.544, 0.043, 5.523], [1.506, 2.085, 13.13], [2.225, 3.63, 10.859], [5.719, 9.154, 12.076], [1.666, 9.494, 10.158], [5.759, 1.071, 6.076], [3.595, 9.379, 7.673], [4.441, 6.844, 11.853], [5.171, 2.282, 10.519], [9.48, 6.137, 7.296], [2.577, 3.201, 12.402], [8.721, 3.647, 7.646], [3.735, 7.748, 5.664], [9.658, 9.138, 9.878], [0.486, 8.895, 6.039], [9.834, 2.343, 10.328], [9.429, 6.872, 11.129], [1.92, 6.02, 6.844], [4.563, 8.34, 8.477], [6.296, 3.067, 12.963], [1.916, 9.595, 5.594], [5.66, 4.74, 10.894], [0.292, 7.362, 5.47], [4.372, 8.414, 11.594], [5.654, 1.907, 12.022], [8.717, 0.44, 6.171], [3.476, 9.358, 6.045], [0.119, 4.393, 5.887], [10.071, 3.192, 6.882], [10.04, 3.491, 11.467], [9.642, 1.796, 6.169], [0.574, 0.648, 8.669], [3.065, 9.021, 12.307], [1.516, 0.632, 12.427], [6.632, 8.027, 16.819], [8.234, 5.179, 7.783], [8.307, 9.146, 12.048], [5.866, 0.78, 7.672], [6.632, 5.881, 23.034], [8.682, 0.242, 18.728], [4.883, 6.995, 22.743], [6.67, 6.949, 19.178], [6.63, 4.508, 24.506], [4.939, 4.208, 20.231], [1.384, 3.218, 24.134], [10.11, 8.314, 20.716], [3.133, 4.508, 24.505], [2.954, 1.292, 17.113], [8.383, 8.468, 24.13], [3.031, 1.616, 19.421], [1.385, 9.723, 22.548], [6.675, 0.251, 20.928], [8.298, 4.204, 20.378], [1.431, 2.859, 18.862], [3.131, 5.881, 23.032], [3.132, 9.758, 24.506], [10.133, 0.635, 23.03], [10.132, 4.511, 24.507], [3.133, 2.068, 24.561], [6.633, 7.317, 24.559], [1.367, 9.404, 20.51], [1.384, 4.472, 22.551], [10.15, 6.849, 19.32], [10.046, 3.101, 20.539], [4.669, 0.328, 18.984], [6.77, 8.3, 20.638], [3.411, 4.439, 15.83], [8.381, 4.473, 22.552], [8.383, 3.217, 24.134], [8.413, 5.659, 18.962], [10.133, 2.069, 24.558], [3.132, 7.317, 24.557], [4.883, 1.746, 22.744], [10.133, 7.32, 24.558], [4.905, 9.938, 16.447], [3.147, 7.407, 17.043], [10.193, 5.621, 20.912], [8.381, 9.722, 22.546], [1.325, 8.128, 18.819], [10.136, 0.378, 20.895], [6.561, 5.669, 20.814], [1.389, 0.251, 18.954], [8.382, 6.997, 22.743], [0.126, 9.108, 16.339], [4.996, 5.62, 18.607], [4.889, 1.39, 17.24], [4.945, 8.074, 19.009], [6.653, 3.183, 20.281], [10.19, 1.572, 19.189], [6.632, 0.632, 23.034], [1.336, 5.609, 18.887], [3.161, 3.123, 20.741], [10.132, 9.761, 24.5], [1.384, 8.468, 24.13], [4.882, 9.719, 22.549], [1.384, 1.749, 22.743], [8.355, 9.604, 20.434], [1.404, 4.283, 20.424], [4.884, 4.47, 22.549], [6.633, 2.067, 24.56], [6.633, 9.758, 24.505], [4.883, 8.465, 24.133], [3.072, 0.34, 20.972], [8.382, 1.748, 22.743], [3.132, 0.632, 23.035], [3.175, 6.95, 19.104], [1.382, 6.997, 22.742], [4.992, 9.513, 20.467], [10.132, 5.883, 23.035], [4.884, 3.216, 24.132], [5.912, 8.968, 15.791], [8.796, 3.006, 18.255], [4.497, 2.89, 18.569], [4.567, 6.222, 15.993], [2.009, 2.21, 14.627], [7.086, 9.908, 15.282], [3.181, 5.621, 20.751], [3.11, 8.359, 20.611], [5.203, 8.083, 14.796], [8.709, 9.426, 16.974], [5.563, 2.27, 15.616], [9.39, 2.892, 16.821], [2.017, 9.405, 17.062], [4.233, 3.278, 14.125], [8.511, 8.122, 18.732], [10.227, 4.094, 16.418], [1.795, 3.237, 16.605], [7.081, 6.379, 11.95], [7.116, 1.554, 14.357], [8.368, 2.486, 15.777], [0.014, 2.743, 12.842], [10.388, 1.683, 16.995]]}, "structure_after_r2SCAN": {"cell_angstrom": [10.5, 10.5, 30.0], "elements": "O O Si O O O O O O Si Si Si Si O O Si O Si O O O Si Si O O Si O O Si O O O O Si O Si Si O O Si O O O O O O O O Si O O O Si O O O O Si Si Si Si O Si Si O O O O O Si O O Hf O O Hf O Hf Hf O O O Hf Hf O O Hf O Hf O Hf O O O Hf O Hf O O O O O Hf O O O O O O O O O O O O O O O O Hf O O Hf Hf O O O Hf O O Hf Hf O O O Hf O O Hf Hf O Hf Hf Hf P O O Sm O O O O O Sm O P Sm Sm O O Sm O Sm O O O", "tags": "1100100101001000111011101110101010011110011010010110010101100001001110102121212121212111222222121111122122221112111121111112112222112222122121221111111111111111111111", "positions_angstrom": [[0.859, 4.364, 10.982], [4.302, 8.614, 10.009], [0.344, 5.976, 6.366], [9.718, 9.804, 5.555], [3.456, 4.257, 10.131], [4.152, 6.838, 8.053], [7.251, 0.693, 5.439], [8.777, 4.373, 11.601], [0.529, 8.757, 7.673], [7.016, 9.809, 11.478], [0.458, 9.596, 9.045], [3.5, 6.407, 6.626], [5.658, 5.742, 12.181], [6.832, 5.11, 6.916], [0.654, 3.058, 8.098], [5.507, 4.121, 6.785], [6.982, 10.167, 9.915], [9.613, 8.4, 11.328], [7.943, 5.577, 9.342], [6.113, 8.684, 8.059], [1.998, 2.164, 10.154], [4.984, 3.712, 9.895], [8.277, 5.776, 10.936], [4.323, 5.068, 6.169], [0.383, 8.758, 12.258], [1.681, 9.641, 11.81], [5.308, 5.228, 13.658], [5.189, 3.599, 8.293], [0.619, 2.057, 9.34], [5.562, 2.706, 5.913], [4.541, 1.28, 12.872], [8.28, 10.356, 7.642], [7.079, 0.787, 12.136], [6.818, 10.139, 8.326], [4.544, 0.043, 5.523], [1.513, 2.064, 13.225], [2.274, 3.563, 10.913], [5.714, 9.101, 12.067], [1.656, 9.516, 10.177], [5.759, 1.071, 6.076], [3.595, 9.379, 7.673], [4.47, 6.798, 11.849], [5.374, 2.257, 10.512], [9.48, 6.137, 7.296], [2.562, 3.147, 12.46], [8.721, 3.647, 7.646], [3.735, 7.748, 5.664], [9.665, 9.116, 9.867], [0.486, 8.895, 6.039], [9.873, 2.323, 10.35], [9.51, 6.818, 11.08], [1.92, 6.02, 6.844], [4.563, 8.34, 8.477], [6.448, 2.957, 13.0], [1.916, 9.595, 5.594], [5.753, 4.733, 10.87], [0.292, 7.362, 5.47], [4.366, 8.367, 11.592], [5.765, 1.83, 12.042], [8.717, 0.44, 6.171], [3.476, 9.358, 6.045], [0.119, 4.393, 5.887], [10.071, 3.192, 6.882], [10.078, 3.464, 11.498], [9.642, 1.796, 6.169], [0.574, 0.648, 8.669], [3.056, 8.972, 12.306], [1.506, 0.602, 12.514], [7.069, 8.041, 17.015], [8.234, 5.179, 7.783], [8.301, 9.024, 12.02], [5.866, 0.78, 7.672], [7.099, 5.809, 23.285], [9.121, 0.208, 19.056], [5.35, 6.923, 22.994], [7.139, 6.889, 19.44], [7.098, 4.436, 24.757], [5.412, 4.132, 20.473], [1.852, 3.146, 24.385], [10.562, 8.251, 20.962], [3.601, 4.437, 24.756], [3.34, 1.299, 17.271], [8.85, 8.396, 24.38], [3.496, 1.561, 19.643], [1.853, 9.651, 22.798], [7.112, 0.185, 21.158], [8.756, 4.14, 20.642], [1.856, 2.785, 19.131], [3.599, 5.809, 23.282], [3.6, 9.686, 24.757], [10.6, 0.563, 23.281], [10.6, 4.439, 24.757], [3.6, 1.996, 24.811], [7.1, 7.246, 24.81], [1.822, 9.347, 20.76], [1.852, 4.4, 22.801], [10.6, 6.802, 19.564], [10.516, 3.039, 20.851], [5.048, 0.225, 19.115], [7.221, 8.235, 20.888], [3.745, 4.371, 16.037], [8.848, 4.401, 22.802], [8.85, 3.145, 24.384], [8.872, 5.603, 19.225], [10.6, 1.998, 24.809], [3.599, 7.245, 24.807], [5.35, 1.674, 22.994], [10.6, 7.248, 24.808], [5.285, 9.878, 16.597], [3.593, 7.293, 17.321], [10.666, 5.569, 21.151], [8.848, 9.65, 22.797], [1.792, 8.056, 19.09], [10.62, 0.303, 21.164], [7.011, 5.606, 21.056], [1.844, 0.201, 19.202], [8.85, 6.925, 22.993], [0.588, 9.066, 16.496], [5.487, 5.542, 18.822], [5.267, 1.359, 17.369], [5.398, 8.001, 19.269], [7.103, 3.12, 20.59], [10.643, 1.506, 19.513], [7.1, 0.56, 23.284], [1.775, 5.516, 19.101], [3.636, 3.062, 20.96], [10.599, 9.689, 24.75], [1.851, 8.396, 24.381], [5.35, 9.647, 22.8], [1.852, 1.677, 22.994], [8.799, 9.522, 20.694], [1.856, 4.223, 20.675], [5.351, 4.398, 22.799], [7.101, 1.996, 24.81], [7.101, 9.687, 24.756], [5.351, 8.393, 24.383], [3.56, 0.292, 21.201], [8.85, 1.676, 22.993], [3.6, 0.56, 23.285], [3.622, 6.901, 19.389], [1.85, 6.926, 22.992], [5.438, 9.484, 20.69], [10.599, 5.811, 23.285], [5.351, 3.145, 24.383], [6.316, 8.914, 15.959], [9.183, 2.946, 18.656], [4.993, 2.805, 18.774], [5.066, 6.094, 16.343], [2.004, 2.222, 14.724], [7.436, 9.865, 15.375], [3.634, 5.559, 20.991], [3.566, 8.305, 20.875], [5.617, 7.974, 15.006], [9.146, 9.497, 17.157], [5.794, 2.124, 15.617], [9.606, 2.752, 17.176], [2.525, 9.366, 17.252], [4.358, 3.223, 14.176], [8.962, 8.079, 18.956], [10.326, 3.96, 16.608], [2.033, 3.261, 16.845], [7.138, 6.4, 11.908], [7.5, 1.548, 14.42], [8.469, 2.228, 16.311], [-0.004, 2.703, 12.894], [10.668, 1.592, 17.298]]}, "notes_on_the_results": {"known_limit": "Where our DFT code holds a lanthanide's 4f shell in the core, it uses pslibrary's PAW files with an added f projector. That projector was set by agreement with VASP, so a repeat in VASP isn't wholly independent. "}, "run_times": ["melt and quench of 2 cells with the learned potential PET-MAD, 64 runs (166 atoms): 2,978 to 6,451 s each on 4 vCPUs (AMD EPYC, Intel Xeon).", "r²SCAN relaxation in our DFT code, 128 runs (166 atoms): 169 to 1,270 s each on 16 vCPUs (AMD EPYC, Intel Xeon).", "HSE06 single point in our DFT code, 3 runs (166 atoms): 434 to 578 s each on 16 vCPUs (AMD EPYC)."]}